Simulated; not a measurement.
{"formula": "FeUO4", "space_group": "Pca2_1", "property": "a calculation that gave no result", "of": {"calculation": "magnetocrystalline anisotropy", "settings": {"functional": "r2SCAN", "self-consistent": true}}, "method": {"name": "magnetocrystalline anisotropy, for the crystal as relaxed in r²SCAN+U (U = 2.5 eV on Fe and 1 eV on uranium)", "program": "dft"}, "notes": ["The remaining notes are on the crystal's structure and ground state.", "A real form can lie above another if it is made at high pressure or temperature. DFT can also misrank two forms, as r²SCAN puts rutile above anatase, and hcp Co above bcc.", "In our tests on oxides, the gap in r²SCAN with a U missed measured ones by 0.5 eV on average, and was about as often too wide as too narrow.", "With spin–orbit coupling a gap in r²SCAN+U is usually too narrow, so it needn't be nearer the real one than the gap without.", "r²SCAN+U can choose the wrong magnetic order, or give one to a crystal that really has none.", "With a U, an order of the d orbitals can distort a crystal far more than it really does."], "caution": "The crystal's structure or ground state is in some doubt; see the notes after the results.", "structure": {"cell": {"a": 11.923, "b": 4.888, "c": 5.258}, "sites": [["Fe", "4a", 0.1922, 0.2486, 0], ["U", "4a", 0.0759, 0.75, 0.4927], ["O", "4a", 0.0509, 0.4681, 0.8379], ["O", "4a", 0.0578, 0.0291, 0.1477], ["O", "4a", 0.1843, 0.9921, 0.6598], ["O", "4a", 0.1902, 0.4926, 0.3416]], "relaxed_in": "r²SCAN+U (U = 2.5 eV on Fe and 1 eV on uranium)", "starting_structure": "a measured one from the Crystallography Open Database"}, "ground_state": {"method": "r²SCAN+U", "program": "dft", "energy_above_hull_meV_per_atom": 114, "magnetic_order": "antiferromagnetic"}, "notes_on_the_results": {"notes": ["The anisotropy is not settled, since the spins' response to spin–orbit coupling comes out unstable. An unstable response may be the method's fault, or the calculated collinear order may be no minimum.", "The remaining notes are on the crystal's structure and ground state.", "The crystal's relaxation began in space group Pbcn with 24 atoms in the primitive cell, and didn't keep that symmetry.", "Another structure of this formula, a measured one (COD 1008066) in space group Pbcn, lies 111 meV per atom below the crystal.", "The ground state's band edges weren't searched for again with spin–orbit coupling, so its gap with that may be too wide."]}, "run_times": {"this_calculation": ["r²SCAN single point with force-theorem magnetic anisotropy, stopped by an error, 3 runs (48 atoms, 45 k-points, spin-polarised): 7.6 to 15 min each on 16 vCPUs (AMD EPYC), summing to 32 min."]}}